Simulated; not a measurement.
{"formula": "Y2O2Se", "space_group": "P-3m1", "property": "large polarons", "method": {"name": "r²SCAN, by Fröhlich's model and Feynman's solution of it, from the band masses, the Born charges and the vibrations at Γ", "program": "dft", "known_error": "In our tests on six simple semiconductors and halides, the electrons' coupling lay within 20% of the value that follows from measurements in five (listed by Devreese, arXiv:cond-mat/0004497) and was half of it in CuCl (whose measured phonon we took from memory), and holes, edges of d or f bands and compounds of Pb, Bi or Po weren't tested."}, "notes": ["Spin–orbit coupling is left out. Where an edge is made of the levels of Se, other than s levels, it can change that carrier's mass severalfold, and the other values change with the mass.", "Masses are in electron masses, at the polar phonons' energy from each band edge, and α is the Fröhlich coupling. The model leaves out short-range forces, which can trap a carrier whatever its α.", "The remaining notes are on the crystal's structure and ground state.", "The gap in r²SCAN is typically 20 to 30% too narrow, by our tests."], "caution": "The crystal's structure or ground state is in some doubt; see the notes after the results.", "structure": {"cell": {"a": 3.833, "c": 6.804}, "sites": [["Y", "2d", "1/3", "2/3", 0.2912], ["O", "2d", "1/3", "2/3", 0.6254], ["Se", "1a", 0, 0, 0]], "relaxed_in": "r²SCAN", "starting_structure": "a calculated one from the Materials Project"}, "values": {"electron_frohlich_coupling": 1.61, "electron_polaron_binding_meV": 89, "electron_polaron_mass_m_e": 0.88, "hole_frohlich_coupling": 1.96, "hole_polaron_binding_meV": 109, "hole_polaron_mass_m_e": 1.3, "mean_longitudinal_polar_phonon_meV": 54}, "ground_state": {"method": "r²SCAN", "program": "dft", "energy_above_hull_meV_per_atom": 0, "magnetic_order": "none"}, "notes_on_the_results": {"notes": ["ε∞ is 5.07 and ε₀ is 13.5, and 1/ε∞ − 1/ε₀, as a mean over directions, is 0.123. The longitudinal polar modes that screen most lie between 25 and 69 meV.", "Electrons, at K: the conductivity mass is 0.65, and α uses ⟨√m⟩² = 0.65. Summed over the polar modes, α is 1.61, and with a mean phonon of 54 meV the length √(ħ/2mω) is 10.4 Å. The polaron is bound by 88.9 meV, and its mass is 0.88.", "Holes, at A: the conductivity mass is 0.81, and α uses ⟨√m⟩² = 0.96, over 2 bands. Summed over the polar modes, α is 1.96, and with a mean phonon of 54 meV the length √(ħ/2mω) is 8.5 Å. The polaron is bound by 109 meV, and its mass is 1.3. With the band's anisotropy, the coupling is taken to add to the polaron's mass as α = 2.23 would in a round band. The bands' mixing, which is left out, would make the polaron heavier. By direction and band, the masses run from about 0.33 to 8.0 or more, so one mass stands for them only roughly.", "The remaining notes are on the crystal's structure and ground state.", "Learned potentials relaxed some other structures of this formula and put them higher, and DFT didn't calculate them, so one may still be lower."]}, "run_times": {"this_property": ["r²SCAN DFPT Γ-point phonons, permittivity and Born charges with their ground state (5 atoms, 196 k-points, further k-points of its own for the field's response): 43 s on 4 vCPUs (Intel Xeon 6975P-C).", "r²SCAN single point with band energies, 2 runs (5 atoms, 144 k-points): 5 s (bands at 70 k-points) and 5 s (bands at 56 k-points) on 4 vCPUs (AMD EPYC).", "Together these used 3.5 vCPU-minutes."]}}